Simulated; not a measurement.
{"formula": "Mg4ZrAu5", "space_group": "P4/mmm", "property": "Mössbauer parameters", "of": {"nucleus": "197Au"}, "method": {"name": "r²SCAN", "program": "dft", "known_error": "Those of linear gold(I) were 11 to 38% too small, and those of square-planar gold(III) up to 1.9 mm/s off, most of all where the measured one is near zero. These runs use the DFT code's usual PAW data, as the ground state did."}, "notes": ["The hyperfine field rests on the calculated magnetic order, leaves out its orbital and dipolar parts, which can be as large, and isn't given as a value. It has hardly been tested at this nucleus, and may be several times off.", "Spin–orbit coupling is left out, which can move the gradients at and beside Au. In our tests it moved some heavy elements' by next to nothing, and Bi's in Bi₂Se₃ by over half.", "The gradients are those of the magnetic state, whose order, uneven filling of the orbitals or slight distortion can give a site a gradient or an asymmetry that the structure's symmetry forbids.", "The line was fitted to shifts from −1.47 to +2.45 mm/s, so one outside that range may be further off.", "The remaining notes are on the crystal's structure and ground state.", "r²SCAN can give a metal moments that are too large, or that the real one lacks, and can choose the wrong order."], "caution": "Some of these results are doubtful; see the notes after them.", "values": {"sites": {"Au1": {"isomer_shift_mm_per_s": null, "quadrupole_splitting_mm_per_s": 0.2, "Vzz_1e21_V_per_m2": 1.85, "asymmetry": 0, "Vzz_axis": "along c", "contact_hyperfine_field_T": null}, "Au2": {"isomer_shift_mm_per_s": null, "quadrupole_splitting_mm_per_s": -0.3, "Vzz_1e21_V_per_m2": -2.83, "asymmetry": 0, "Vzz_axis": "along c", "contact_hyperfine_field_T": null}, "Au3": {"isomer_shift_mm_per_s": null, "quadrupole_splitting_mm_per_s": -0.12, "Vzz_1e21_V_per_m2": -1.12, "asymmetry": 0, "Vzz_axis": "along c", "contact_hyperfine_field_T": null}}}, "structure": {"cell": {"a": 3.241, "c": 17.105}, "sites": [["Mg", "2g", 0, 0, 0.2085], ["Mg", "2g", 0, 0, 0.403], ["Zr", "1a", 0, 0, 0], ["Au", "1d", 0.5, 0.5, 0.5], ["Au", "2h", 0.5, 0.5, 0.1098], ["Au", "2h", 0.5, 0.5, 0.3057]], "relaxed_in": "r²SCAN", "starting_structure": "a calculated one from the Alexandria database"}, "ground_state": {"method": "r²SCAN", "program": "dft", "energy_above_hull_meV_per_atom": 18, "magnetic_order": "ferromagnetic", "kind_of_order_is_decided_in_this_method": false}, "notes_on_the_results": {"notes": ["The parameters are for atoms at rest. Velocities are for the γ ray of 77.3 keV. The splitting has the sign of eQVzz, for the ground level's tabulated quadrupole moment Q of +547 mb (Stone, IAEA, INDC(NDS)-0833, 2021). A site's number counts its element's sites in the structure's order.", "At Au1 the isomer shift comes out as +4.33 mm/s.", "At Au1, a coarser mesh of k-points changes the quadrupole splitting by 0.02 mm/s.", "At Au1 the calculation gives a contact hyperfine field of −4.0 T, counted as positive along the crystal's net spin moment.", "At Au2 the isomer shift comes out as +4.80 mm/s.", "At Au2 the calculation gives a contact hyperfine field of −25.2 T, counted as positive along the crystal's net spin moment.", "At Au3 the isomer shift comes out as +4.28 mm/s.", "At Au3, a coarser mesh of k-points changes the quadrupole splitting by 0.02 mm/s.", "At Au3 the calculation gives a contact hyperfine field of +0.3 T, counted as positive along the crystal's net spin moment.", "By Löwdin's projections in the DFT code, Au1's d orbitals hold 9.83 electrons, and dxy + dx²−y² − (dxz + dyz)/2 − dz² is 0.00, with z along the axis of Vzz; Au2's d orbitals hold 9.69 electrons, and dxy + dx²−y² − (dxz + dyz)/2 − dz² is +0.01, with z along the axis of Vzz; Au3's d orbitals hold 9.83 electrons, and dxy + dx²−y² − (dxz + dyz)/2 − dz² is 0.00, with z along the axis of Vzz. These counts move charge from anions to cations, so they compare only between sites with like neighbours, and to about 0.03 electron. A positive imbalance makes Vzz more positive, but uneven p orbitals, which aren't counted, often outweigh it.", "The isomer shift is against a source in Pt, from the density at the nucleus by a straight line that is fitted to the measured shifts of 12 sites. It misses those by nearly a fifth of their range, so the shift isn't given as a value.", "The remaining notes are on the crystal's structure and ground state.", "The magnetic order is undecided, since the lowest states are too close to rank with confidence."]}, "run_times": {"this_property": ["r²SCAN single point with electric field gradients (10 atoms, 2,166 k-points, spin-polarised): 2.4 min on 16 vCPUs (Intel Xeon).", "r²SCAN single point with electric field gradients on a coarser k-mesh as a check (10 atoms, 1,024 k-points, spin-polarised): 1.8 min on 4 vCPUs (Intel Xeon).", "r²SCAN single point (10 atoms, 512 k-points, spin-polarised): 30 s on 16 vCPUs (AMD EPYC).", "Together these used 54 vCPU-minutes."]}}